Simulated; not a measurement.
{"material": "amorphous HfO₂ on Ga₂AsSb", "family": "amorphous insulators on silicon, germanium and other cubic channels", "design": {"channel": "Ga2AsSb", "host": "Hf", "guest": null, "share": 0.3, "nitrogen": 0}, "what": "one periodic stack of amorphous HfO₂ and Ga₂AsSb(001), with two interfaces", "formula": "Ga48Hf46As20O104Sb20", "method": "A stack is periodic, with two abrupt interfaces on Ga₂AsSb(001), and has no native oxide, interlayer, hydrogen or fixed charge. Both of the channel's faces end in Ga. The insulator has just enough extra anions to take the electrons of the faces' cut bonds. The channel is an unstrained, ordered cell of eight atoms, and not a random alloy. The insulator was melted and quenched between the faces by the learned potential PET-MAD, with every mass set to 25 u, under restraints that keep the channel whole, its back bonds free of anions, the anions apart and the film unpolarised. Then r²SCAN relaxed it for up to about eight steps at one k-point, with the channel's inner planes held, and lined up the two sides by the potentials at their atoms. The insulator's edges are medians over 6 cells of the glass alone, which PET-MAD quenched and r²SCAN relaxed. They are from PBE0 with 1/ε∞ of exact exchange, in one snapshot of PET-MAD's zero-point and 300 K vibrations. The channel's edges are HSE06's at r²SCAN's lattice, with the valence edge raised as spin–orbit coupling raises r²SCAN's. The code is our DFT code, but for the channel's lattice and spin–orbit shift and the glass's ε∞, which are VASP's.", "check_against_measurements": {"summary": "This method failed its check, against internal photoemission from one group on 12 channels and photoemission from seven groups on silicon. Between channels, a change in the insulator's conduction edge over the channel's valence edge was 0.68 eV off (root mean square), where 0.5 was allowed and predicting no change gives 0.70. A change of insulator was 0.69 eV off for electrons, against 0.64, and 0.87 for holes, against 0.92. Without silica, both were about twice as far off as predicting no change. Against internal photoemission, the conduction edges of insulators other than silica lay 0.5 eV too low on silicon, on average, and 0.5 eV too high on germanium. Barriers for holes were 0.7 eV too high on average, and Al₂O₃'s and HfO₂'s on silicon 0.9 to 2.3 eV too high. Nine of the alloy channels weren't compared, SiGe among them. The channel's gap, which the barrier for electrons subtracts, is unchecked, as are the density, the permittivity and the bonds.", "properties": {}}, "caveats": ["The potential feels no long-range field, and it sets where the ions near the interface end up, and so the interface's dipole. Melting eight pairs again in r²SCAN moved their mean barriers by up to 0.7 eV, and the standard errors leave that out.", "A stack has a gap if r²SCAN gives it over 0.3 eV at its one k-point. The others are averaged in, and the mean is unsound if they are the majority.", "By our own rule, a cell is partly crystallised if its cations' strongest Bragg peak is over half a perfect crystal's. Glassy ones have 0.15 to 0.4 of it, and some lie between.", "The hybrid's gaps of these glasses can miss those of real films by about 2 eV either way. Silica's is 9.9 eV against a measured 8.9 (Afanas'ev and Stesmans, 2000)."], "this_stack": {"electron_barrier_ev": 2.826, "hole_barrier_ev": 3.002, "r2scan_gap_at_one_k_point_ev": 0.963}, "mean_of_all_stacks": {"electron_barrier_ev": 2.563, "hole_barrier_ev": 3.264, "percent_with_a_gap": 100.0}, "partly_crystallised": false, "strongest_bragg_peak_of_the_cations": 0.234, "mean_atom_of_the_channel_faces": {"bonds_to_insulator_anions": 2.0, "bonds_to_insulator_cations": 0.062, "bonds_along_the_face": 0.0, "share_with_under_four_bonds": 0.062}, "largest_force_left_ev_angstrom": 0.096, "quench_ps": 14.1, "structure_from_learned_potential": {"lattice_angstrom": [[11.814, 0.0, 0.0], [0.0, 11.814, 0.0], [0.0, 0.0, 30.989]], "sites_fractional": [["Ga", 0.0205, 0.0212, 0.4836], ["Ga", 0.2211, 0.2212, 0.477], ["Ga", 0.0162, 0.4679, 0.4764], ["Ga", 0.2482, 0.7701, 0.4713], ["Ga", 0.4714, 0.9652, 0.4677], ["Ga", 0.7921, 0.3059, 0.4971], ["Ga", 0.5432, 0.4942, 0.4894], ["Ga", 0.7141, 0.7272, 0.4761], ["As", 0.124, 0.3553, 0.4258], ["Sb", 0.3716, 0.126, 0.4271], ["As", 0.1164, 0.8829, 0.4289], ["Sb", 0.3785, 0.6097, 0.4379], ["As", 0.6446, 0.3728, 0.4364], ["Sb", 0.8711, 0.133, 0.4326], ["As", 0.6159, 0.8598, 0.4251], ["Sb", 0.8808, 0.6194, 0.4342], ["Ga", 0.0037, 0.2409, 0.3792], ["Ga", 0.2367, 0.0, 0.3806], ["Ga", 0.0066, 0.7486, 0.383], ["Ga", 0.2426, 0.4968, 0.3839], ["Ga", 0.5157, 0.2539, 0.3841], ["Ga", 0.7424, 0.9998, 0.382], ["Ga", 0.4957, 0.7331, 0.381], ["Ga", 0.7442, 0.5031, 0.3838], ["As", 0.125, 0.125, 0.3336], ["Sb", 0.375, 0.375, 0.3336], ["As", 0.125, 0.625, 0.3336], ["Sb", 0.375, 0.875, 0.3336], ["As", 0.625, 0.125, 0.3336], ["Sb", 0.875, 0.375, 0.3336], ["As", 0.625, 0.625, 0.3336], ["Sb", 0.875, 0.875, 0.3336], ["Ga", 0.0087, 0.0, 0.2859], ["Ga", 0.2413, 0.25, 0.2859], ["Ga", 0.0087, 0.5, 0.2859], ["Ga", 0.2413, 0.75, 0.2859], ["Ga", 0.5087, 0.0, 0.2859], ["Ga", 0.7413, 0.25, 0.2859], ["Ga", 0.5087, 0.5, 0.2859], ["Ga", 0.7413, 0.75, 0.2859], ["As", 0.125, 0.375, 0.2383], ["Sb", 0.375, 0.125, 0.2383], ["As", 0.125, 0.875, 0.2383], ["Sb", 0.375, 0.625, 0.2383], ["As", 0.625, 0.375, 0.2383], ["Sb", 0.875, 0.125, 0.2383], ["As", 0.625, 0.875, 0.2383], ["Sb", 0.875, 0.625, 0.2383], ["Ga", 0.0087, 0.25, 0.1906], ["Ga", 0.2413, 0.0, 0.1906], ["Ga", 0.0087, 0.75, 0.1906], ["Ga", 0.2413, 0.5, 0.1906], ["Ga", 0.5087, 0.25, 0.1906], ["Ga", 0.7413, 0.0, 0.1906], ["Ga", 0.5087, 0.75, 0.1906], ["Ga", 0.7413, 0.5, 0.1906], ["As", 0.125, 0.125, 0.143], ["Sb", 0.375, 0.375, 0.143], ["As", 0.125, 0.625, 0.143], ["Sb", 0.375, 0.875, 0.143], ["As", 0.625, 0.125, 0.143], ["Sb", 0.875, 0.375, 0.143], ["As", 0.625, 0.625, 0.143], ["Sb", 0.875, 0.875, 0.143], ["Ga", 0.001, 0.0064, 0.095], ["Ga", 0.2475, 0.2407, 0.0964], ["Ga", 0.0083, 0.5039, 0.0951], ["Ga", 0.2366, 0.7522, 0.0945], ["Ga", 0.5214, 0.9874, 0.0939], ["Ga", 0.7432, 0.2444, 0.0957], ["Ga", 0.5038, 0.5085, 0.0977], ["Ga", 0.751, 0.7417, 0.094], ["As", 0.1301, 0.3733, 0.0536], ["Sb", 0.3787, 0.105, 0.047], ["As", 0.1069, 0.8712, 0.0484], ["Sb", 0.3811, 0.6361, 0.047], ["As", 0.6257, 0.3803, 0.054], ["Sb", 0.8666, 0.1219, 0.0427], ["As", 0.637, 0.8574, 0.0446], ["Sb", 0.8883, 0.6288, 0.0407], ["Ga", 0.0233, 0.2471, 0.0072], ["Ga", 0.2081, 0.0072, 0.006], ["Ga", 0.9923, 0.7779, 0.9856], ["Ga", 0.2738, 0.4712, 0.0115], ["Ga", 0.477, 0.2815, 0.0172], ["Ga", 0.7709, 0.9562, 0.9945], ["Ga", 0.5356, 0.7212, 0.9934], ["Ga", 0.7259, 0.5127, 0.0055], ["O", 0.9777, 0.4429, 0.7856], ["O", 0.2672, 0.2717, 0.5302], ["Hf", 0.8267, 0.1705, 0.8551], ["O", 0.2382, 0.474, 0.8753], ["Hf", 0.9855, 0.2695, 0.7729], ["O", 0.035, 0.7099, 0.763], ["O", 0.0948, 0.4858, 0.5955], ["O", 0.2036, 0.9825, 0.9472], ["O", 0.6444, 0.5201, 0.8127], ["O", 0.423, 0.5707, 0.7426], ["O", 0.1488, 0.2848, 0.8048], ["O", 0.0621, 0.755, 0.6047], ["Hf", 0.4786, 0.8166, 0.6418], ["O", 0.4671, 0.8373, 0.7076], ["O", 0.0102, 0.3189, 0.6474], ["O", 0.8839, 0.2671, 0.7195], ["O", 0.0647, 0.8034, 0.6827], ["O", 0.6391, 0.5071, 0.6021], ["Hf", 0.3253, 0.8399, 0.5576], ["O", 0.5913, 0.6423, 0.885], ["Hf", 0.9647, 0.733, 0.8256], ["O", 0.4421, 0.0121, 0.6569], ["Hf", 0.0369, 0.0062, 0.836], ["O", 0.4569, 0.6445, 0.6505], ["O", 0.3947, 0.9196, 0.778], ["O", 0.7042, 0.0146, 0.5737], ["Hf", 0.3798, 0.3142, 0.5763], ["Hf", 0.5218, 0.1972, 0.7868], ["O", 0.3728, 0.1364, 0.584], ["O", 0.8243, 0.7475, 0.8652], ["Hf", 0.2682, 0.302, 0.7555], ["Hf", 0.7227, 0.013, 0.5055], ["O", 0.4684, 0.4465, 0.5394], ["O", 0.9529, 0.8923, 0.7921], ["O", 0.8686, 0.6151, 0.6803], ["O", 0.3792, 0.3662, 0.9861], ["O", 0.2595, 0.2479, 0.9142], ["Hf", 0.1165, 0.4455, 0.8294], ["O", 0.183, 0.76, 0.5262], ["Hf", 0.9252, 0.7527, 0.6445], ["O", 0.1876, 0.0398, 0.8696], ["O", 0.1444, 0.1016, 0.5061], ["O", 0.4734, 0.9182, 0.5817], ["Hf", 0.8753, 0.094, 0.5788], ["O", 0.7956, 0.2632, 0.9032], ["Hf", 0.5733, 0.4735, 0.7527], ["O", 0.3359, 0.1384, 0.7607], ["O", 0.2062, 0.9575, 0.5772], ["Hf", 0.1606, 0.4149, 0.6518], ["O", 0.7348, 0.3378, 0.667], ["O", 0.2472, 0.5102, 0.9549], ["O", 0.0251, 0.185, 0.5734], ["Hf", 0.9088, 0.3942, 0.9177], ["Hf", 0.6653, 0.7034, 0.8257], ["O", 0.8574, 0.8996, 0.6176], ["Hf", 0.7913, 0.9832, 0.7869], ["O", 0.8316, 0.6417, 0.7958], ["O", 0.0625, 0.8484, 0.8644], ["O", 0.5767, 0.7289, 0.5927], ["Hf", 0.7631, 0.8867, 0.8994], ["Hf", 0.1423, 0.5991, 0.9143], ["O", 0.1295, 0.5389, 0.5045], ["O", 0.2069, 0.48, 0.7717], ["O", 0.4898, 0.7248, 0.8176], ["Hf", 0.4611, 0.7703, 0.885], ["O", 0.7256, 0.3982, 0.5397], ["O", 0.7309, 0.8387, 0.5195], ["O", 0.1274, 0.1364, 0.9911], ["O", 0.7199, 0.8328, 0.7843], ["O", 0.9287, 0.6022, 0.5408], ["O", 0.8305, 0.2561, 0.5921], ["Hf", 0.0262, 0.1465, 0.6796], ["O", 0.0059, 0.5288, 0.9372], ["O", 0.6931, 0.1086, 0.8142], ["Hf", 0.8086, 0.462, 0.8076], ["O", 0.2371, 0.9418, 0.702], ["Hf", 0.4197, 0.7411, 0.7582], ["Hf", 0.0893, 0.6306, 0.5552], ["Hf", 0.0996, 0.881, 0.7418], ["Hf", 0.1295, 0.1489, 0.923], ["Hf", 0.3216, 0.0231, 0.8221], ["O", 0.5445, 0.1114, 0.7329], ["O", 0.8705, 0.8556, 0.962], ["O", 0.9393, 0.3656, 0.5141], ["Hf", 0.7717, 0.9766, 0.6692], ["O", 0.7055, 0.9922, 0.9438], ["O", 0.564, 0.0422, 0.5053], ["O", 0.2891, 0.3644, 0.6957], ["O", 0.7918, 0.4843, 0.8735], ["O", 0.8392, 0.9861, 0.8565], ["O", 0.5034, 0.4116, 0.9068], ["O", 0.822, 0.8242, 0.698], ["Hf", 0.8786, 0.4369, 0.6819], ["O", 0.6571, 0.1158, 0.6555], ["O", 0.4326, 0.3444, 0.7765], ["O", 0.0147, 0.2797, 0.9495], ["O", 0.2261, 0.2869, 0.6113], ["O", 0.7729, 0.4905, 0.7375], ["O", 0.4391, 0.1329, 0.8368], ["O", 0.2507, 0.7349, 0.7503], ["Hf", 0.7057, 0.8334, 0.585], ["Hf", 0.4816, 0.5796, 0.5872], ["O", 0.1637, 0.9793, 0.7917], ["Hf", 0.3972, 0.0044, 0.7194], ["O", 0.1336, 0.0725, 0.638], ["O", 0.8012, 0.6981, 0.6003], ["O", 0.5395, 0.4275, 0.6932], ["Hf", 0.3385, 0.3924, 0.9186], ["O", 0.6384, 0.8927, 0.6434], ["O", 0.2283, 0.5694, 0.6763], ["Hf", 0.6864, 0.3432, 0.6041], ["O", 0.9922, 0.1226, 0.8836], ["O", 0.3562, 0.9032, 0.8685], ["O", 0.9398, 0.1155, 0.7992], ["O", 0.6442, 0.3061, 0.7598], ["O", 0.37, 0.678, 0.56], ["Hf", 0.3967, 0.5067, 0.6813], ["O", 0.8579, 0.4613, 0.6116], ["O", 0.9211, 0.9907, 0.5291], ["O", 0.6219, 0.6569, 0.7461], ["O", 0.5442, 0.254, 0.5951], ["O", 0.8851, 0.0957, 0.6467], ["O", 0.7732, 0.0557, 0.7283], ["O", 0.106, 0.7522, 0.945], ["O", 0.0066, 0.3693, 0.8671], ["O", 0.4802, 0.7908, 0.9468], ["O", 0.8333, 0.2963, 0.8112], ["O", 0.3643, 0.8745, 0.4949], ["O", 0.3094, 0.8164, 0.6276], ["Hf", 0.1941, 0.1312, 0.5745], ["Hf", 0.2047, 0.8644, 0.9011], ["O", 0.7815, 0.1642, 0.5235], ["O", 0.3795, 0.4536, 0.6167], ["O", 0.0432, 0.4804, 0.6987], ["Hf", 0.1469, 0.5984, 0.733], ["Hf", 0.7824, 0.6791, 0.7336], ["O", 0.0663, 0.6116, 0.8516], ["Hf", 0.1686, 0.8966, 0.6409], ["Hf", 0.7749, 0.5592, 0.5618], ["Hf", 0.6446, 0.5008, 0.9106], ["O", 0.111, 0.2371, 0.7262], ["O", 0.7646, 0.4418, 0.9555], ["O", 0.2872, 0.7141, 0.8975], ["O", 0.6203, 0.8484, 0.8697], ["Hf", 0.9738, 0.3519, 0.5814], ["O", 0.0139, 0.0104, 0.7159], ["O", 0.6169, 0.5938, 0.9733], ["Hf", 0.5256, 0.072, 0.6067], ["Hf", 0.7024, 0.2105, 0.7094], ["O", 0.6532, 0.6088, 0.5121]]}, "structure_after_r2scan": {"lattice_angstrom": [[11.814, 0.0, 0.0], [0.0, 11.814, 0.0], [0.0, 0.0, 30.989]], "sites_fractional": [["Ga", 0.0177, 0.0322, 0.4836], ["Ga", 0.2193, 0.2347, 0.4758], ["Ga", 0.0128, 0.4864, 0.4752], ["Ga", 0.251, 0.7784, 0.4709], ["Ga", 0.4728, 0.9745, 0.4638], ["Ga", 0.7882, 0.3288, 0.4977], ["Ga", 0.5453, 0.5092, 0.4895], ["Ga", 0.7101, 0.7464, 0.4751], ["As", 0.1196, 0.3654, 0.4259], ["Sb", 0.3671, 0.1343, 0.4259], ["As", 0.1169, 0.889, 0.429], ["Sb", 0.3773, 0.6152, 0.4382], ["As", 0.6459, 0.3833, 0.4369], ["Sb", 0.8693, 0.1334, 0.4297], ["As", 0.611, 0.8637, 0.4214], ["Sb", 0.8762, 0.632, 0.4343], ["Ga", 0.0053, 0.244, 0.3792], ["Ga", 0.2377, 0.0025, 0.3802], ["Ga", 0.009, 0.7526, 0.3829], ["Ga", 0.2435, 0.4993, 0.3839], ["Ga", 0.517, 0.2558, 0.3841], ["Ga", 0.7433, 0.9996, 0.3812], ["Ga", 0.4937, 0.7317, 0.38], ["Ga", 0.7468, 0.5082, 0.3835], ["As", 0.125, 0.125, 0.3336], ["Sb", 0.375, 0.375, 0.3336], ["As", 0.125, 0.625, 0.3336], ["Sb", 0.375, 0.875, 0.3336], ["As", 0.625, 0.125, 0.3336], ["Sb", 0.875, 0.375, 0.3336], ["As", 0.625, 0.625, 0.3336], ["Sb", 0.875, 0.875, 0.3336], ["Ga", 0.0087, 0.0, 0.2859], ["Ga", 0.2413, 0.25, 0.2859], ["Ga", 0.0087, 0.5, 0.2859], ["Ga", 0.2413, 0.75, 0.2859], ["Ga", 0.5087, 0.0, 0.2859], ["Ga", 0.7413, 0.25, 0.2859], ["Ga", 0.5087, 0.5, 0.2859], ["Ga", 0.7413, 0.75, 0.2859], ["As", 0.125, 0.375, 0.2383], ["Sb", 0.375, 0.125, 0.2383], ["As", 0.125, 0.875, 0.2383], ["Sb", 0.375, 0.625, 0.2383], ["As", 0.625, 0.375, 0.2383], ["Sb", 0.875, 0.125, 0.2383], ["As", 0.625, 0.875, 0.2383], ["Sb", 0.875, 0.625, 0.2383], ["Ga", 0.0087, 0.25, 0.1906], ["Ga", 0.2413, 0.0, 0.1906], ["Ga", 0.0087, 0.75, 0.1906], ["Ga", 0.2413, 0.5, 0.1906], ["Ga", 0.5087, 0.25, 0.1906], ["Ga", 0.7413, 0.0, 0.1906], ["Ga", 0.5087, 0.75, 0.1906], ["Ga", 0.7413, 0.5, 0.1906], ["As", 0.125, 0.125, 0.143], ["Sb", 0.375, 0.375, 0.143], ["As", 0.125, 0.625, 0.143], ["Sb", 0.375, 0.875, 0.143], ["As", 0.625, 0.125, 0.143], ["Sb", 0.875, 0.375, 0.143], ["As", 0.625, 0.625, 0.143], ["Sb", 0.875, 0.875, 0.143], ["Ga", 0.9998, 0.008, 0.0945], ["Ga", 0.2469, 0.2418, 0.0961], ["Ga", 0.0071, 0.5063, 0.0953], ["Ga", 0.2358, 0.7543, 0.0942], ["Ga", 0.519, 0.9906, 0.0936], ["Ga", 0.7408, 0.2462, 0.0954], ["Ga", 0.5023, 0.5105, 0.0974], ["Ga", 0.7494, 0.7444, 0.0937], ["As", 0.1292, 0.3767, 0.0536], ["Sb", 0.3789, 0.1102, 0.045], ["As", 0.1074, 0.8758, 0.047], ["Sb", 0.381, 0.6396, 0.0464], ["As", 0.6265, 0.3864, 0.0526], ["Sb", 0.8648, 0.1249, 0.042], ["As", 0.6355, 0.8622, 0.0443], ["Sb", 0.8893, 0.6343, 0.0404], ["Ga", 0.0184, 0.2551, 0.0069], ["Ga", 0.2056, 0.0173, 0.0051], ["Ga", 0.989, 0.786, 0.9845], ["Ga", 0.2704, 0.4769, 0.0113], ["Ga", 0.4748, 0.2903, 0.0166], ["Ga", 0.7678, 0.9619, 0.9936], ["Ga", 0.5328, 0.7306, 0.9926], ["Ga", 0.7251, 0.5226, 0.0045], ["O", 0.9765, 0.4579, 0.7858], ["O", 0.2669, 0.2872, 0.5286], ["Hf", 0.8268, 0.1867, 0.8548], ["O", 0.237, 0.4863, 0.8751], ["Hf", 0.9841, 0.2856, 0.7731], ["O", 0.0337, 0.7259, 0.7623], ["O", 0.0928, 0.507, 0.5947], ["O", 0.2005, 0.9946, 0.946], ["O", 0.6398, 0.5327, 0.8105], ["O", 0.4097, 0.5877, 0.7424], ["O", 0.1457, 0.298, 0.8036], ["O", 0.0552, 0.7767, 0.6029], ["Hf", 0.4724, 0.8375, 0.6411], ["O", 0.4634, 0.8553, 0.7066], ["O", 0.0067, 0.3407, 0.6464], ["O", 0.8829, 0.2807, 0.7187], ["O", 0.053, 0.8309, 0.6805], ["O", 0.6362, 0.5301, 0.6014], ["Hf", 0.3239, 0.8613, 0.5558], ["O", 0.5884, 0.6547, 0.8832], ["Hf", 0.9615, 0.7459, 0.8247], ["O", 0.4335, 0.0326, 0.6571], ["Hf", 0.0326, 0.0193, 0.8355], ["O", 0.4532, 0.6649, 0.6495], ["O", 0.3885, 0.9337, 0.7775], ["O", 0.6983, 0.04, 0.5715], ["Hf", 0.3772, 0.3336, 0.5754], ["Hf", 0.5359, 0.207, 0.7896], ["O", 0.369, 0.1575, 0.5846], ["O", 0.8212, 0.7621, 0.8641], ["Hf", 0.264, 0.3141, 0.7541], ["Hf", 0.7246, 0.0363, 0.5046], ["O", 0.466, 0.465, 0.5387], ["O", 0.9458, 0.9068, 0.7914], ["O", 0.8613, 0.6384, 0.6764], ["O", 0.376, 0.3734, 0.9853], ["O", 0.2543, 0.2612, 0.9133], ["Hf", 0.1146, 0.4586, 0.8298], ["O", 0.1817, 0.7795, 0.5252], ["Hf", 0.9171, 0.7776, 0.6425], ["O", 0.183, 0.0542, 0.8687], ["O", 0.1399, 0.1176, 0.5046], ["O", 0.4708, 0.9422, 0.5798], ["Hf", 0.8718, 0.116, 0.5788], ["O", 0.7915, 0.2781, 0.9024], ["Hf", 0.5474, 0.4819, 0.757], ["O", 0.3157, 0.1495, 0.7574], ["O", 0.2037, 0.9784, 0.5755], ["Hf", 0.1576, 0.4338, 0.6516], ["O", 0.7347, 0.3631, 0.666], ["O", 0.2441, 0.5209, 0.9549], ["O", 0.0212, 0.2057, 0.5719], ["Hf", 0.9076, 0.408, 0.9166], ["Hf", 0.6593, 0.7186, 0.8239], ["O", 0.8486, 0.9253, 0.6166], ["Hf", 0.7889, 0.9977, 0.7862], ["O", 0.8261, 0.6597, 0.7944], ["O", 0.0582, 0.8612, 0.8632], ["O", 0.5716, 0.7516, 0.5923], ["Hf", 0.7576, 0.8987, 0.8981], ["Hf", 0.1425, 0.6115, 0.9139], ["O", 0.1253, 0.5614, 0.5023], ["O", 0.2044, 0.4937, 0.7722], ["O", 0.4836, 0.7389, 0.8169], ["Hf", 0.4566, 0.7833, 0.8841], ["O", 0.7191, 0.4212, 0.5388], ["O", 0.7254, 0.8607, 0.5176], ["O", 0.1229, 0.1454, 0.9902], ["O", 0.7144, 0.8504, 0.7829], ["O", 0.9262, 0.6256, 0.5394], ["O", 0.8272, 0.2788, 0.5915], ["Hf", 0.0198, 0.1666, 0.6797], ["O", 0.0038, 0.5424, 0.9355], ["O", 0.6881, 0.1282, 0.8138], ["Hf", 0.8045, 0.4772, 0.8047], ["O", 0.2311, 0.9569, 0.7001], ["Hf", 0.4163, 0.7599, 0.7574], ["Hf", 0.0864, 0.6506, 0.5543], ["Hf", 0.0968, 0.8974, 0.7403], ["Hf", 0.1257, 0.1614, 0.9228], ["Hf", 0.3151, 0.0376, 0.8213], ["O", 0.5355, 0.1229, 0.7364], ["O", 0.8673, 0.8636, 0.9607], ["O", 0.9359, 0.3858, 0.5135], ["Hf", 0.7632, 0.9983, 0.6694], ["O", 0.6982, 0.9983, 0.9437], ["O", 0.568, 0.0624, 0.4964], ["O", 0.2883, 0.3823, 0.6946], ["O", 0.7895, 0.4985, 0.8713], ["O", 0.8303, 0.0021, 0.8554], ["O", 0.5013, 0.4261, 0.906], ["O", 0.8103, 0.8434, 0.6962], ["Hf", 0.8775, 0.4644, 0.6802], ["O", 0.6513, 0.1411, 0.6569], ["O", 0.4308, 0.3557, 0.7773], ["O", 0.0101, 0.2918, 0.9492], ["O", 0.2208, 0.3086, 0.6094], ["O", 0.7849, 0.512, 0.7356], ["O", 0.4317, 0.1489, 0.8342], ["O", 0.2469, 0.7548, 0.7479], ["Hf", 0.6975, 0.8588, 0.5832], ["Hf", 0.4791, 0.6008, 0.5862], ["O", 0.1583, 0.9918, 0.7911], ["Hf", 0.3903, 0.0225, 0.7197], ["O", 0.1254, 0.0917, 0.6367], ["O", 0.7945, 0.7242, 0.5974], ["O", 0.5359, 0.4488, 0.6954], ["Hf", 0.3367, 0.4039, 0.9186], ["O", 0.6287, 0.9226, 0.6409], ["O", 0.226, 0.5874, 0.6762], ["Hf", 0.6832, 0.3661, 0.6033], ["O", 0.987, 0.1332, 0.8838], ["O", 0.3519, 0.9167, 0.8673], ["O", 0.9377, 0.1308, 0.7988], ["O", 0.6447, 0.3254, 0.7591], ["O", 0.3699, 0.6994, 0.558], ["Hf", 0.3943, 0.5264, 0.6798], ["O", 0.8554, 0.4845, 0.6091], ["O", 0.9174, 0.01, 0.5293], ["O", 0.6141, 0.6742, 0.7474], ["O", 0.5423, 0.2745, 0.5943], ["O", 0.8773, 0.1185, 0.6473], ["O", 0.7677, 0.0748, 0.7286], ["O", 0.1037, 0.765, 0.9436], ["O", 0.0045, 0.3756, 0.8658], ["O", 0.4767, 0.8002, 0.946], ["O", 0.831, 0.312, 0.8102], ["O", 0.3664, 0.8864, 0.4926], ["O", 0.3056, 0.8368, 0.6252], ["Hf", 0.1905, 0.151, 0.5737], ["Hf", 0.2007, 0.8774, 0.9001], ["O", 0.7835, 0.1875, 0.5224], ["O", 0.3785, 0.4732, 0.6159], ["O", 0.0402, 0.5037, 0.6981], ["Hf", 0.1474, 0.6135, 0.7338], ["Hf", 0.7734, 0.6953, 0.7321], ["O", 0.0638, 0.6238, 0.8507], ["Hf", 0.1637, 0.9171, 0.6391], ["Hf", 0.7736, 0.5825, 0.5612], ["Hf", 0.6435, 0.5146, 0.9098], ["O", 0.1068, 0.2632, 0.7239], ["O", 0.7649, 0.4551, 0.954], ["O", 0.2838, 0.7268, 0.896], ["O", 0.6151, 0.8623, 0.868], ["Hf", 0.9723, 0.3719, 0.5809], ["O", 0.0125, 0.0339, 0.7168], ["O", 0.6175, 0.6058, 0.972], ["Hf", 0.5214, 0.0934, 0.6082], ["Hf", 0.7089, 0.237, 0.7085], ["O", 0.6494, 0.6285, 0.5107]]}, "definitions": "The barrier for holes is the channel's valence edge less the insulator's, and that for electrons is the insulator's conduction edge less the channel's. By our own rule, the glass's valence edge passes over one filled level for every 20 anions, which in oxides usually puts it 0.2 to 0.7 eV under the highest, and with nitrogen can put it further. Its conduction edge passes over up to as many empty levels that are spread over fewer than ten atoms.", "run_times": ["r²SCAN and HSE06 on the channel's crystal in our DFT code (8 atoms): 91 s on 16 vCPUs (AMD EPYC).", "melt, quench and vibrations of the glass with PET-MAD, 6 runs (99 atoms): 858 to 1,550 s each on 4 vCPUs (AMD EPYC, Intel Xeon).", "r²SCAN relaxation of the glass in our DFT code, 6 runs (99 atoms): 121 to 575 s each on 16 vCPUs (AMD EPYC, Intel Xeon).", "levels of the glass in our DFT code, once with HSE06 and twice with dielectric-dependent PBE0, 6 runs (99 atoms): 457 to 883 s each on 16 vCPUs (AMD EPYC, Intel Xeon).", "melt and quench of the insulator on the channel with PET-MAD, 10 runs (238 atoms): 566 to 1,304 s each on 16 vCPUs (AMD EPYC, Intel Xeon).", "r²SCAN relaxation of the stack in our DFT code, 10 runs (238 atoms): 305 to 1,353 s each on 16 vCPUs (AMD EPYC, Intel Xeon)."]}